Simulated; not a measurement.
{"formula": "Nb14RhSn", "space_group": "Cmmm", "property": "relaxed structure and formation energy", "method": {"name": "r²SCAN", "program": "dft", "known_error": "On alloys and other crystals with few anions or none in our tests, it missed measured formation enthalpies by 0.05 eV per atom and volumes by 1.5% on average. Its competing phases and elements may have used any of our builds. Put on one zero, their energies agreed within 0.13 meV per atom in nine of ten, but about one magnetic run in fifty ended in another state."}, "notes": ["A learned potential took the relaxation's first steps, and DFT finished it. No distortion of lower symmetry was looked for, except any that an order of spins or orbitals brings, so the crystal may be unstable against one.", "The values with spin–orbit coupling rest on a further run, with no atom moved. All the others leave it out.", "The hull is built from a list of measured and predicted phases of these elements, in the same method. Most of those were relaxed by a learned potential and then loosely by DFT, which in a few left the potential's cell as it was.", "In our tests the cohesive energies of 22 transition metals missed by 0.4 eV per atom on average, and a compound carries its elements' errors in proportion.", "The states at the Fermi level are averaged over about 0.1 eV.", "A label such as Nb1 counts that element's sites, in the structure's order.", "The formation energy is relative to bcc Nb, fcc Rh and grey Sn.", "Our list of phases has no other structure of this formula, so none was compared.", "r²SCAN puts grey tin, the reference for Sn, about 0.1 eV per atom too far below white tin, the metal (against the real difference in Mehl et al., arXiv:2010.07168). So a metal's formation energy can be about 0.1 eV too high for each Sn atom, as our fit to measured intermetallics also finds, with a wide scatter. That changes its energy above the hull only where elemental Sn is a competing phase."], "values": {"formation_energy_eV_per_atom": -0.095, "energy_above_hull_meV_per_atom": 51, "cohesive_energy_eV_per_atom": 6.27, "band_gap_eV": 0.0, "states_at_fermi_level_per_eV_per_atom": 0.92, "unenhanced_sommerfeld_coefficient_mJ_per_K2_per_mol_of_atoms": 2.18, "density_g_per_cm3": 8.82, "volume_Å3_per_atom": 17.91, "magnetic_order": "none", "formation_energy_with_spin_orbit_eV_per_atom": -0.095, "band_gap_with_spin_orbit_eV": 0.0, "states_at_fermi_level_with_spin_orbit_per_eV_per_atom": 0.93, "dimensions_of_bonding": 3, "is_polar": false, "nearest_neighbours_Å": {"Nb–Nb": 2.79, "Nb–Rh": 2.8, "Nb–Sn": 2.87}, "neighbours": {"Nb1, Nb2 and Nb3": "14 Nb (8 at 2.79 to 2.89 and 6 at 3.25 to 3.39 Å)", "Nb4": "10 Nb (4 at 2.80, 4 at 3.26 and 2 at 3.39 Å), 2 Sn at 2.87 Å and 2 Rh at 2.87 Å", "Nb5": "12 Nb (8 at 2.80 to 2.89 and 4 at 3.25 to 3.39 Å), 1 Sn at 3.18 Å and 1 Rh at 3.25 Å", "Nb6": "12 Nb at 2.79 to 3.57 Å, 1 Rh at 2.80 Å and 1 Sn at 2.91 Å", "Rh": "12 Nb (4 at 2.80, 4 at 2.87 and 4 at 3.25 Å)", "Sn": "12 Nb (4 at 2.87, 4 at 2.91 and 4 at 3.18 Å)"}, "shortest_distances_of_other_pairs_Å": {"Rh–Sn": 3.39}, "lowest_mixture_of_other_formulas": [{"formula": "Nb15Rh", "space_group": "Pm-3m", "share_of_atoms": 0.429, "formation_energy_eV_per_atom": -0.09, "structure_is_by_analogy": true}, {"formula": "Nb8Rh", "space_group": "I4/mmm", "share_of_atoms": 0.321, "formation_energy_eV_per_atom": -0.157, "structure_is_from": "OQMD"}, {"formula": "Nb3Sn", "space_group": "Pm-3n", "share_of_atoms": 0.25, "formation_energy_eV_per_atom": -0.226, "structure_is_from": "the Materials Project"}], "energy_above_that_mixture_meV_per_atom": 51}, "structure": {"cell": {"a": 6.783, "b": 9.243, "c": 9.142}, "sites": [["Nb", "2a", 0, 0, 0], ["Nb", "2b", 0.5, 0, 0], ["Nb", "4e", 0.25, 0.25, 0], ["Nb", "4f", 0.25, 0.25, 0.5], ["Nb", "8n", 0, 0.2448, 0.2558], ["Nb", "8o", 0.263, 0, 0.2491], ["Rh", "2c", 0.5, 0, 0.5], ["Sn", "2d", 0, 0, 0.5]], "relaxed_in": "r²SCAN", "before_relaxation": {"source": "a calculated one from the Alexandria database", "space_group": "Cmmm", "cell": {"a": 6.816, "b": 9.32, "c": 9.178}, "sites": [["Nb", "2a", 0, 0, 0], ["Nb", "2b", 0.5, 0, 0], ["Nb", "4e", 0.25, 0.25, 0], ["Nb", "4f", 0.25, 0.25, 0.5], ["Nb", "8n", 0, 0.2448, 0.255], ["Nb", "8o", 0.2631, 0, 0.2483], ["Rh", "2c", 0.5, 0, 0.5], ["Sn", "2d", 0, 0, 0.5]]}}, "notes_on_the_results": {"notes": ["No lower state came from starting with parallel or opposed spins."]}, "run_times": {"relaxation_and_ground_state": ["The learned potential PET-MAD, first guess at the structure, which DFT may not use (16 atoms): 12 s on 4 vCPUs (Intel Xeon).", "r²SCAN single point, 2 runs (16 atoms): 22 s (32 k-points, spin-polarised) and 26 s (108 k-points, light settings) on 4 vCPUs.", "r²SCAN single point, 12 runs (16 atoms): from 8 s (108 k-points, spin-polarised, light settings) to 25 s (768 k-points) on 16 vCPUs, summing to 2.7 min.", "r²SCAN relaxation (16 atoms, 144 k-points, 6 steps): 17 s on 16 vCPUs (Intel Xeon).", "r²SCAN single point with band energies (16 atoms, 144 k-points, bands at 140 k-points): 23 s on 16 vCPUs (Intel Xeon).", "r²SCAN single point with density of states (16 atoms, 108 k-points, 864-point k-mesh for the density of states): 17 s on 16 vCPUs (AMD EPYC).", "r²SCAN+SOC single point with density of states (16 atoms, 108 k-points, 864-point k-mesh for the density of states): 70 s on 16 vCPUs (AMD EPYC).", "Together these used 81 vCPU-minutes."]}}